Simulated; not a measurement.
{"formula": "HfCo2SiC", "space_group": "Cmcm", "property": "relaxed structure and formation energy", "method": {"name": "r²SCAN", "program": "dft", "known_error": "On magnetic metals in our tests, it missed measured formation enthalpies by 0.08 eV per atom and volumes by 2% on average. Its competing phases and elements may have used any of our builds. Put on one zero, their energies agreed within 0.13 meV per atom in nine of ten, but about one magnetic run in fifty ended in another state."}, "notes": ["A learned potential took the relaxation's first steps, and DFT finished it. No distortion of lower symmetry was looked for, except any that an order of spins or orbitals brings, so the crystal may be unstable against one.", "The values with spin–orbit coupling rest on a further run, with no atom moved and the spins started along c. All the others leave it out.", "The hull is built from a list of measured and predicted phases of these elements, in the same method. Most of those were relaxed by a learned potential and then loosely by DFT, which in a few left the potential's cell as it was.", "In our tests the cohesive energies of 22 transition metals missed by 0.4 eV per atom on average, and a compound carries its elements' errors in proportion.", "The states at the Fermi level are averaged over about 0.1 eV.", "Our list of phases has no other structure of this formula, so none was compared.", "r²SCAN puts the magnetic metals Cr, Fe and Co too low in energy beside many of their compounds, so one that has been made can seem unstable, most of all where that element is among its competing phases. In our tests, the formation energies of CoSb, Co₂P, Zr₂Co, HfCo₂, FeGe, FeSi and Cr₃Si lay about 0.1 to 0.2 eV per atom above measured ones, but those of Pt's alloys with Cr or Fe (CrPt₃, FePt, FePt₃ and Fe₃Pt) lay about as far below.", "r²SCAN can give a metal moments that are too large, or that the real one lacks, and can choose the wrong order."], "structure": {"cell": {"a": 3.444, "b": 10.527, "c": 6.526}, "sites": [["Hf", "4c", 0, 0.4615, 0.25], ["Co", "8f", 0, 0.165, 0.0569], ["Si", "4c", 0, 0.7358, 0.25], ["C", "4a", 0, 0, 0]], "relaxed_in": "r²SCAN", "before_relaxation": {"source": "a guess, made by putting other elements into a structure that a learned potential had relaxed, and scaling its cell", "space_group": "Cmcm", "cell": {"a": 3.44, "b": 10.538, "c": 6.61}, "sites": [["Hf", "4c", 0, 0.4625, 0.25], ["Co", "8f", 0, 0.1646, 0.0542], ["Si", "4c", 0, 0.7347, 0.25], ["C", "4a", 0, 0, 0]]}}, "values": {"formation_energy_eV_per_atom": -0.499, "energy_above_hull_meV_per_atom": 127, "cohesive_energy_eV_per_atom": 6.12, "band_gap_eV": 0.0, "states_at_fermi_level_per_eV_per_atom": 0.32, "unenhanced_sommerfeld_coefficient_mJ_per_K2_per_mol_of_atoms": 0.76, "density_g_per_cm3": 9.45, "volume_Å3_per_atom": 11.83, "magnetic_order": "antiferromagnetic", "kind_of_order_is_decided_in_this_method": true, "net_moment_μB_per_formula_unit": 0.0, "formation_energy_with_spin_orbit_eV_per_atom": -0.496, "band_gap_with_spin_orbit_eV": 0.0, "states_at_fermi_level_with_spin_orbit_per_eV_per_atom": 0.32, "dimensions_of_bonding": 3, "is_polar": false, "nearest_neighbours_Å": {"Co–C": 1.78, "Co–Si": 2.26, "Hf–C": 2.41}, "neighbours": {"Hf": "4 C at 2.41 Å, 3 Si (1 at 2.89 and 2 at 2.93 Å), 10 Co (4 at 2.96, 4 at 3.02 and 2 at 3.37 Å) and 4 Hf (2 at 3.36 and 2 at 3.44 Å)", "Co": "1 C at 1.78 Å, 3 Si at 2.26 Å, 3 Co (1 at 2.52 and 2 at 2.59 Å) and 4 Hf (2 at 2.96 and 2 at 3.02 Å)", "Si": "6 Co at 2.26 Å and 3 Hf (1 at 2.89 and 2 at 2.93 Å)", "C": "2 Co at 1.78 Å (180° apart) and 4 Hf at 2.41 Å [CCo₂Hf₄ octahedron]"}, "shortest_distances_of_other_pairs_Å": {"Si–Si": 3.44}, "lowest_mixture_of_other_formulas": [{"formula": "HfC", "space_group": "Fm-3m", "share_of_atoms": 0.4, "formation_energy_eV_per_atom": -1.086, "structure_is_from": "the Materials Project"}, {"formula": "Co3Si", "space_group": "Fm-3m", "share_of_atoms": 0.4, "formation_energy_eV_per_atom": -0.24, "structure_is_by_analogy": true}, {"formula": "CoSi", "space_group": "P2_13", "share_of_atoms": 0.2, "formation_energy_eV_per_atom": -0.479, "structure_is_from": "the Materials Project"}], "energy_above_that_mixture_meV_per_atom": 127}, "notes_on_the_results": {"notes": ["Through its 4 C, Hf shares edges with 4 Hf, and corners with 4 Hf (Hf–C–Hf 180°). That count leaves out Co and Si.", "The formation energy is relative to hcp Hf, ferromagnetic fcc Co (lower in r²SCAN than its usual form), diamond Si and graphite."]}, "run_times": {"relaxation_and_ground_state": ["The learned potential PET-OMat, first guess at the structure, which DFT may not use (10 atoms): 13 s on 4 vCPUs (AMD EPYC).", "r²SCAN single point, 3 runs (10 atoms): from 15 s (96 k-points, spin-polarised) to 26 s (288 k-points, spin-polarised, light settings) on 4 vCPUs (Intel Xeon), summing to 56 s.", "r²SCAN single point, 12 runs (spin-polarised): from 18 s (10 atoms, 288 k-points, light settings) to 67 s (40 atoms, 72 k-points, light settings) on 16 vCPUs (Intel Xeon), summing to 7.0 min.", "r²SCAN relaxation, 4 runs (spin-polarised, 6 steps): from 33 s (10 atoms, 400 k-points) to 2.1 min (20 atoms, 160 k-points) on 16 vCPUs (Intel Xeon), summing to 5.6 min.", "r²SCAN single point, 2 runs (10 atoms, 288 k-points, spin-polarised, light settings): 3.9 to 4.2 min each on 4 vCPUs (Intel Xeon).", "r²SCAN single point, 2 runs (20 atoms, 144 k-points, spin-polarised, light settings): 52 to 77 s each on 16 vCPUs (Intel Xeon).", "r²SCAN single point with band energies (20 atoms, 384 k-points, bands at 192 k-points, spin-polarised): 95 s on 16 vCPUs (Intel Xeon).", "r²SCAN single point with density of states (20 atoms, 72 k-points, 576-point k-mesh for the density of states, spin-polarised): 43 s on 16 vCPUs (Intel Xeon).", "r²SCAN+SOC single point with density of states (20 atoms, 72 k-points, 576-point k-mesh for the density of states): 2.7 min on 16 vCPUs (Intel Xeon).", "Together these used 5.9 vCPU-hours."]}}